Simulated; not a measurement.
{"formula": "Ac2MgN2I2", "space_group": "I4/mmm", "property": "effective masses", "method": {"name": "r²SCAN+rVV10 without spin–orbit coupling or phonons, as the bare bands' conductivity masses, averaged over each edge's carriers at 300 K", "program": "The DFT code and BoltzTraP2 26.3.1"}, "notes": ["A carrier's mass is the harmonic mean over directions.", "The distance to the next band is the least at one k-point, among the states within 0.1 eV of the edge.", "Spin–orbit coupling on its heavy atoms can change the masses markedly.", "Values are capped at 50 mₑ. A heavier mass is only rough, and the interpolation's noise can make it far too light.", "Coordinates of k are in the reciprocal axes of the conventional cell."], "caution": "Some of these results are doubtful; see the notes after them.", "values": {"electron_mass_mₑ": 0.52, "electron_masses_by_direction_mₑ": {"in the ab plane": 0.66, "along c": 0.37}, "electron_density_of_states_mass_mₑ": 0.52, "effective_density_of_conduction_states_at_300_K_per_cm3": 9.4e+18, "conduction_bottom_at": "zone-boundary point k = (0, 0, 1)", "distance_to_the_next_conduction_band_eV": 0.58, "hole_mass_mₑ": 1.0, "hole_masses_by_direction_mₑ": {"in the ab plane": 0.68, "along c": "over 50"}, "hole_density_of_states_mass_mₑ": 2.0, "effective_density_of_valence_states_at_300_K_per_cm3": 7.3e+19, "valence_top_at": "zone-boundary point k = (0.5, 0.5, 0.5)", "distance_to_the_next_valence_band_eV": 0.76}, "structure": {"cell": {"a": 4.273, "c": 19.506}, "sites": [["Mg", "2a", 0, 0, 0], ["Ac", "4e", 0, 0, 0.418], ["N", "4c", 0, 0.5, 0], ["I", "4e", 0, 0, 0.1758]], "relaxed_in": "r²SCAN+rVV10", "starting_structure": "a calculated one from the Alexandria database"}, "ground_state": {"method": "r²SCAN+rVV10", "program": "dft", "energy_above_hull_meV_per_atom": 0, "magnetic_order": "none"}, "notes_on_the_results": {"notes": ["Holes, whose edge lies at the zone-boundary point k = (0.5, 0.5, 0.5): 0.68 mₑ in the ab plane and over 100000 along c, with a harmonic mean of 1.03. Their density-of-states mass, with all bands and valleys, is 2.04 mₑ. At the edge's own wavevector, the next band lies 0.78 eV lower. Among the states within 0.1 eV of the edge, that vertical distance falls to about 0.76 eV.", "The gap of these bands, 0.84 eV, is well under HSE06's with spin–orbit coupling, 1.44, so their edges may be other states than the real ones, or have other shapes.", "The remaining notes are on the crystal's structure and ground state.", "At its size, the gap in r²SCAN+rVV10 is typically 20 to 40% too narrow, by our tests, and can be under half the real one."], "on_the_method": {"known_error": "These bands' gap is far from HSE06's, which our tests don't cover, and a light band's mass can then be off by a factor of two or more."}}, "run_times": {"this_property": ["r²SCAN+rVV10 single point with band energies, 3 runs (7 atoms, 64 k-points): from 11 s (bands at 1 k-point) to 16 s (bands at 48 k-points) on 4 vCPUs (AMD EPYC), summing to 40 s.", "r²SCAN+rVV10 single point with band energies, 4 runs (7 atoms, 64 k-points): from 12 s (bands at 179 k-points) to 26 s (bands at 320 k-points) on 16 vCPUs, summing to 65 s.", "BoltzTraP2, band interpolation and Boltzmann transport (7 atoms, 2 bands, 381 irreducible k-points): 16 s on 4 vCPUs (AMD EPYC).", "Together these used 21 vCPU-minutes."]}}